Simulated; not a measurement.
{"formula": "Ni4GeSb", "space_group": "Cmcm", "property": "orbital make-up of the electronic states", "method": {"name": "r²SCAN, with Löwdin's projections of the states", "program": "our DFT code", "known_error": "In our tests on 61 crystals, our DFT code and VASP agreed within 0.05 eV on a centre and 1 point on a share nine times in ten, but another choice of orbitals often changes a share by 10 to 60% of itself, and typically moves a centre by 0.1 eV, or by 0.3 for an early metal's d and 0.7 for a metal's p."}, "notes": ["Our DFT code projects the states on free atoms' orbitals, made orthogonal by Löwdin's method, and our own script averages over energy, so counts and shares are approximate.", "A shell's centre is the mean energy of the middle 80% of its filled states, over all its element's atoms, and its marks are the means around their 10% and 90% points. Its count includes its share of the bonds, so a formally empty shell has one too.", "Energies are from the Fermi level, and states are counted down to −12 eV, or −17 for Ge 4s, Ge 4p, Sb 5s and Sb 5p. A shell may have gaps between its marks, so its centre is a mean and needn't be a level. Weight in a distant band can pull a mark far out, and the centre too.", "Densities of states are of both spins, and are converged to about 5%, except beside narrow peaks and in dips. Those at the Fermi level are averaged over about 0.1 eV, so beside a steep edge they take in its tail.", "The rest of the states lies in shells that aren't named, such as most elements' outer s, or in no orbital, as between the atoms. Most metals' empty p shells aren't projected on, so their neighbours' counts and shares take in part of that weight.", "These states are calculated without spin–orbit coupling, which would split Sb 5p."], "values": {"filled_shells": {"Ni 3d": {"electrons_per_atom": 8.9, "centre_eV": -2.1, "lower_mark_eV": -3.9, "upper_mark_eV": -0.8}, "Ge 4s": {"electrons_per_atom": 1.6, "centre_eV": -9.14, "lower_mark_eV": -11.1, "upper_mark_eV": -4.3}, "Ge 4p": {"electrons_per_atom": 2.9, "centre_eV": -3.96, "lower_mark_eV": -7.4, "upper_mark_eV": -1.2}, "Sb 5s": {"electrons_per_atom": 1.6, "centre_eV": -10.8, "lower_mark_eV": -12.6, "upper_mark_eV": -4.4}, "Sb 5p": {"electrons_per_atom": 3.5, "centre_eV": -5.15, "lower_mark_eV": -7.5, "upper_mark_eV": -2.1}}, "states_at_the_fermi_level_per_eV_per_atom": 0.61, "mean_states_per_eV_per_atom_in_ranges_from_the_fermi_level": {"−1.5 to 0 eV": 1.48, "−0.3 to 0 eV": 0.67, "0 to 0.3 eV": 0.6, "0 to 1.5 eV": 0.43}, "shares_at_the_fermi_level_percent": {"Ni 3d": 73, "Ge 4p": 10, "Sb 5p": 9, "Sb 5s": 1, "Ge 4s": 1, "the rest": 5}, "states_at_the_fermi_level_per_eV_per_atom_of_its_element": {"Ni 3d": 0.66, "Ge 4s": 0.036, "Ge 4p": 0.37, "Sb 5s": 0.052, "Sb 5p": 0.34}}, "structure": {"cell": {"a": 3.693, "b": 16.599, "c": 5.108}, "sites": [["Ni", "4a", 0, 0, 0], ["Ni", "4c", 0, 0.4226, 0.25], ["Ni", "8f", 0, 0.1581, 0.5108], ["Ge", "4c", 0, 0.2753, 0.25], ["Sb", "4c", 0, 0.5823, 0.25]], "relaxed_in": "r²SCAN", "starting_structure": "a calculated one from the Alexandria database"}, "ground_state": {"method": "r²SCAN", "program": "our DFT code", "energy_above_hull_meV_per_atom": 87, "magnetic_order": "none"}, "notes_on_the_results": {"notes": ["Within 1.5 eV of the Fermi level the density of states, per eV and atom and averaged over about 0.1 eV, is highest (3.14) at −1.45 eV. It stays above half of that from −1.83 to −0.98 eV, which reaches beyond those 1.5 eV. Within 1.5 eV of the Fermi level it is lowest (0.31) at the upper end of that range."]}, "run_times": {"this_property": ["Our DFT code, r²SCAN single point with density of states (12 atoms, 700 k-points, 4,212-point k-mesh for the density of states): 87 s on 16 vCPUs (Intel Xeon)."]}}